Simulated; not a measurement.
{"formula": "KOH·H2O", "space_group": "P2_1/c", "property": "dielectric response", "method": {"name": "r²SCAN perturbation theory, at 0 K", "program": "dft"}, "notes": ["Any group that turns in the real crystal, and would add to the static permittivity, is held here in one orientation.", "The indices and the reflectance, at normal incidence, hold well below the gap and above the vibrations, and the polarisability is by Clausius and Mossotti's relation. A single permittivity is a mean over directions, and the single index and the reflectance follow from the mean electronic permittivity. The principal indices are listed lowest first, and the birefringence is their spread.", "Tensors have x along a and y in the plane of a and b, and a Born tensor is that of the atom at its site's listed position, with a row for each direction of the field. An element's sites are numbered in the structure's order.", "The listed frequencies are harmonic, at Γ and transverse, with each degenerate set given once. Stability away from Γ wasn't calculated.", "The remaining notes are on the crystal's structure and ground state.", "The gap in r²SCAN is typically 20 to 30% too narrow, by our tests."], "caution": "Some of these results are doubtful; see the notes after them.", "structure": {"cell": {"a": 5.817, "b": 5.734, "c": 7.827, "beta": 109.53}, "sites": [["K", "4e", 0.2031, 0.2448, 0.4248], ["O", "4e", 0.1552, 0.7438, 0.4142], ["O", "4e", 0.4448, 0.6368, 0.7372], ["H", "4e", 0.269, 0.701, 0.5399], ["H", "4e", 0.2685, 0.7089, 0.8462], ["H", "4e", 0.488, 0.0271, 0.2469]], "relaxed_in": "r²SCAN", "starting_structure": "a calculated one from the Materials Project"}, "values": {"static_permittivity": 6.33, "electronic_permittivity": 2.27, "ionic_permittivity": 4.06, "refractive_index": 1.51, "principal_refractive_indices": [1.49, 1.493, 1.533], "birefringence": 0.043, "reflectance_below_the_gap": 0.041, "electronic_polarisability_Å3_per_formula_unit": 4.36, "static_permittivity_tensor": [[5.94, 0, -0.52], [0, 5.69, 0], [-0.52, 0, 7.36]], "electronic_permittivity_tensor": [[2.24, 0, -0.04], [0, 2.22, 0], [-0.04, 0, 2.34]], "born_charges_e": [{"site": "K", "mean": 1.15, "tensor": [[1.17, -0.01, 0.01], [-0.01, 1.12, 0.05], [0.01, 0, 1.15]]}, {"site": "O1", "mean": -1.4, "tensor": [[-1.33, -0.12, 0.17], [-0.1, -1.1, 0.25], [0.16, 0.32, -1.77]]}, {"site": "O2", "mean": -1.49, "tensor": [[-1.41, 0.09, 0.11], [0.15, -1.37, 0.05], [0.11, 0.03, -1.71]]}, {"site": "H1", "mean": 0.7, "tensor": [[0.29, -0.09, 0.28], [-0.1, 0.38, -0.3], [0.34, -0.35, 1.43]]}, {"site": "H2", "mean": 0.69, "tensor": [[1.02, -0.31, -0.57], [-0.29, 0.4, 0.19], [-0.63, 0.23, 0.65]]}, {"site": "H3", "mean": 0.36, "tensor": [[0.26, 0.08, 0], [0.09, 0.57, 0.03], [0, 0.03, 0.25]]}], "infrared_active_frequencies_cm-1": [73, 94, 105, 139, 142, 149, 159, 168, 172, 173, 243, 276, 324, 356, 378, 681, 706, 728, 775, 901, 968, 1097, 1122, 1136, 1154, 1690, 1732, 2630, 2780, 2845, 2872, 3638, 3682], "permittivity_that_each_adds": [0.0, 0.25, 0.11, 0.13, 0.83, 0.02, 1.02, 0.31, 0.01, 0.25, 0.04, 0.68, 0.02, 0.0, 0.03, 0.04, 0.03, 0.0, 0.0, 0.03, 0.01, 0.0, 0.0, 0.01, 0.03, 0.0, 0.01, 0.13, 0.0, 0.05, 0.01, 0.01, 0.0], "other_optical_frequencies_cm-1": [62, 74, 84, 86, 102, 103, 116, 134, 141, 161, 169, 171, 177, 222, 274, 347, 355, 375, 678, 725, 725, 763, 907, 971, 1097, 1130, 1148, 1179, 1692, 1737, 2632, 2762, 2812, 2876, 3638, 3682], "highest_polar_longitudinal_frequency_cm-1": 3683}, "ground_state": {"method": "r²SCAN", "program": "dft", "energy_above_hull_meV_per_atom": 0, "magnetic_order": "none"}, "notes_on_the_results": {"notes": ["Of the 4.06 that the ions add to the mean permittivity, 1.02 comes from the vibration at 159 cm⁻¹ (kinetic energy 51% O and 46% K), 0.83 from that at 142 cm⁻¹ (49% O and 47% K) and 0.68 from that at 276 cm⁻¹ (91% O). The lowest vibration that adds 0.1 or more is at 94 cm⁻¹ (51% K and 47% O), and adds 0.25. The polar vibrations' mean frequency, weighted by what each adds and taken over inverse squares, is 161 cm⁻¹.", "The lowest optical vibration's kinetic energy is 56% K and 41% O, and the highest one's 94% H.", "A proton lies in a short hydrogen bond, which harmonic vibrations describe poorly.", "The structure's symmetry forbids piezoelectricity."], "on_the_method": {"known_error": "In our tests against measurements, in r²SCAN, electronic permittivities of main-group and closed-shell compounds were typically 4% too high (65 crystals), and static ones under 20 were 4% off (85, mostly measured at room temperature), but no tested crystal was molecular or hydrogen-bonded."}}, "run_times": {"this_property": ["r²SCAN DFPT Γ-point phonons, permittivity and Born charges with their ground state (24 atoms, 36 k-points, further k-points of its own for the field's response): 30 s on 16 vCPUs (AMD EPYC)."]}}